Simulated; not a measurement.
{"formula": "V6WAl2", "space_group": "P-31m", "property": "electric field gradients and quadrupole couplings", "method": {"name": "r²SCAN", "program": "dft", "known_error": "In our tests on 74 crystals, none a known magnet or with a U, 83 quadrupole couplings lay typically 10% from the measured ones, but small ones can be far off, and in four salts with nearly degenerate d orbitals Fe's Mössbauer splittings were mostly 1.6 to 3 times too large."}, "notes": ["The gradients are for atoms at rest. Vzz is the tensor's principal value of largest size. A coupling is the size of eQVzz/h, for the isotope's tabulated quadrupole moment Q (Stone, IAEA, INDC(NDS)-0833, 2021).", "Spin–orbit coupling is left out, which can move the gradients at and beside W. In our tests it moved some heavy elements' by next to nothing, and Bi's in Bi₂Se₃ by over half.", "We haven't compared a gradient at W with measurement, so the known error doesn't cover it.", "The gradients are those of the magnetic state, whose order, uneven filling of the orbitals or slight distortion can give a site a gradient or an asymmetry that the structure's symmetry forbids. Where it makes a site's atoms differ, the largest is given. An NQR line leaves out the hyperfine field of that order, which would split it."], "caution": "Some of these results are doubtful; see the notes after them.", "structure": {"cell": {"a": 7.503, "c": 2.599}, "sites": [["V", "6k", 0.3308, 0, 0.344], ["W", "1a", 0, 0, 0], ["Al", "2c", "1/3", "2/3", 0]], "relaxed_in": "r²SCAN", "starting_structure": "a calculated one from the Alexandria database"}, "values": {"sites": {"V": {"Vzz_1e21_V_per_m2": 2.66, "asymmetry": 0.59, "isotope": "51V", "quadrupole_coupling_size_MHz": 3.35, "highest_NQR_line_MHz": 0.692}, "W": {"Vzz_1e21_V_per_m2": -1.41, "asymmetry": 0.0}, "Al": {"Vzz_1e21_V_per_m2": 1.37, "asymmetry": 0.0, "Vzz_axis": "along c (towards a neighbouring Al)", "isotope": "27Al", "quadrupole_coupling_size_MHz": 4.86, "highest_NQR_line_MHz": 1.46}}}, "ground_state": {"method": "r²SCAN", "program": "dft", "energy_above_hull_meV_per_atom": 120, "magnetic_order": "antiferromagnetic", "kind_of_order_is_decided_in_this_method": false}, "notes_on_the_results": {"notes": ["By Löwdin's projections, Al's p orbital along the axis of Vzz holds 0.79 electrons, and the two across it 0.96 each on average. These counts move charge from anions to cations, so they compare only between sites with like neighbours, and to about 0.03 electron. In our tests an imbalance of under 0.2 electron followed the gradient poorly.", "At V and W, a coarser mesh of k-points may change the gradient by up to a quarter, or by 0.04 × 10²¹ V/m² where it is small.", "The remaining notes are on the crystal's structure and ground state.", "The magnetic order is undecided, since the lowest states are too close to rank with confidence. DFT often gives a metal weak moments that the real one lacks, so this one's may not be real."]}, "run_times": {"this_property": ["r²SCAN single point with electric field gradients, 2 runs (18 atoms, spin-polarised): 26 s (490 k-points) and 42 s (768 k-points) on 16 vCPUs (AMD EPYC).", "r²SCAN single point (18 atoms, 490 k-points, spin-polarised): 39 s on 16 vCPUs (AMD EPYC).", "Together these used 29 vCPU-minutes."]}}